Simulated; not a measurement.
{"formula": "SrCa2PbSe4", "space_group": "P2/m", "property": "electric field gradients and quadrupole couplings", "method": {"name": "r²SCAN+rVV10", "program": "dft", "known_error": "In our tests on 74 crystals, 83 quadrupole couplings of various elements lay typically 10% from the measured ones, and within 25% four times in five, though small ones can be far off."}, "notes": ["The gradients are for atoms at rest. Vzz is the tensor's principal value of largest size. A coupling is the size of eQVzz/h, for the isotope's tabulated quadrupole moment Q (Stone, IAEA, INDC(NDS)-0833, 2021). A site's number counts its element's sites in the structure's order.", "Spin–orbit coupling is left out, which can move the gradients at and beside Pb. In our tests it moved some heavy elements' by next to nothing, and Bi's in Bi₂Se₃ by over half.", "We haven't compared a gradient at Pb with measurement, so the known error doesn't cover it.", "The remaining notes are on the crystal's structure and ground state.", "The gap in r²SCAN+rVV10 is typically 20 to 30% too narrow, by our tests.", "With spin–orbit coupling a gap in r²SCAN+rVV10 is usually too narrow, so it needn't be nearer the real one than the gap without."], "caution": "Some of these results are doubtful; see the notes after them.", "values": {"sites": {"Sr": {"Vzz_1e21_V_per_m2": -1.03, "asymmetry": 0.34, "isotope": "87Sr", "quadrupole_coupling_size_MHz": 7.63, "highest_NQR_line_MHz": 1.26}, "Ca1": {"Vzz_1e21_V_per_m2": 0.24, "asymmetry": 0.11, "Vzz_axis": "at 55° to its shortest bond (to Se)", "isotope": "43Ca", "quadrupole_coupling_size_MHz": 0.232, "highest_NQR_line_MHz": 0.05}, "Ca2": {"Vzz_1e21_V_per_m2": 0.26, "asymmetry": 0.08, "Vzz_axis": "at 52° to its shortest bond (to Se)", "isotope": "43Ca", "quadrupole_coupling_size_MHz": 0.26, "highest_NQR_line_MHz": 0.056}, "Pb": {"Vzz_1e21_V_per_m2": 0.27, "asymmetry": 0.88}, "Se1": {"Vzz_1e21_V_per_m2": -7.16, "asymmetry": 0.25}, "Se2": {"Vzz_1e21_V_per_m2": 7.1, "asymmetry": 0.01}}}, "structure": {"cell": {"a": 7.403, "b": 4.276, "c": 7.451, "beta": 109.37}, "sites": [["Sr", "1a", 0, 0, 0], ["Ca", "1f", 0, 0.5, 0.5], ["Ca", "1g", 0.5, 0, 0.5], ["Pb", "1e", 0.5, 0.5, 0], ["Se", "2m", 0.2457, 0, 0.7363], ["Se", "2n", 0.2547, 0.5, 0.2634]], "relaxed_in": "r²SCAN+rVV10", "starting_structure": "a calculated one from the Alexandria database"}, "ground_state": {"method": "r²SCAN+rVV10", "program": "dft", "energy_above_hull_meV_per_atom": 19, "magnetic_order": "none"}, "notes_on_the_results": {"notes": ["Where the asymmetry is near 1, Vzz's sign and axis say little."]}, "run_times": {"this_property": ["r²SCAN+rVV10 single point with electric field gradients (8 atoms, 168 k-points): 34 s on 4 vCPUs (Intel Xeon)."]}}